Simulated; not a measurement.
{"subject": "Segregation of Al in place of Sc to the coincidence interface of Al3Sc(111) with Si-terminated 3C-SiC(111)", "series": ["Guests in place of Sc at the coincidence interface of Al3Sc(111) with Si-terminated 3C-SiC(111), in which the guest changes", "Al in place of Sc at the interfaces of Al3Sc (L12), in which the other material or the faces that meet changes"], "method": "Plane-wave PAW r²SCAN, at a cutoff of 390 eV, with no spin–orbit coupling, zero-point energy or entropy. The periodic cell has 200 sites and one guest for every 1.16 nm² of the interface, 11.6 Å from its images. Its size is fixed, and its second interface, whose atoms are held, is 14.0 Å away across the Al3Sc. The learned potential PET-MAD proposed forms at the interface from 32 starts. r²SCAN relaxed 4 of those forms, mostly the likeliest to be lowest. The perfect crystal, in a cell of 108 sites, was searched likewise. A guest beside a vacancy wasn't tried, and a large one may lie lower there. Nor was it tried on the sites of the SiC or inside that, where it may lie lower. Relaxations ran to 0.015 eV/Å, looser than the program's default, on 4 k-points with a Gaussian smearing of 0.25 eV. Each energy is a single point on 20 k-points, at a smearing of 0.15 eV, with a search for lower electronic states, extrapolated to no smearing. In those the program solves a few k-points and interpolates to the rest, which isn't its default, and the search's trials take a coarser mesh. The other cells' meshes are about as dense. The other methods are such single points on r²SCAN's lowest structures, scaled to their own volume of Al3Sc: PBEsol (390 eV, lengths × 0.9961) and RPBE (390 eV, lengths × 1.0128). Neighbours are an element's atoms up to 1.25 times as far as its nearest. A segregation energy is a form's energy less that of the guest's lowest form in the perfect crystal, so a negative one means that the interface binds it. Whether the guest would dissolve or precipitate isn't tested.", "known_errors": "In our tests on 6 cases at interfaces, twice the area moved the lowest segregation energy by 0.04 eV on average (8% of the mean size, and at most 0.11 eV), and the change in the work of separation by 0.07 eV on average (8% of the mean size, and at most 0.18 eV). Harder searches on other potentials found a form over 0.05 eV lower, in the bulk or at the interface, in none of 20 random cases, and on the faces in 4 of 20. None of those tests had a compound wire or SiO2. ", "lab_check": "Too few measurements could be compared to pass or fail our segregation energies at interfaces. Against the only one, a loosely measured enthalpy at Al's interface with Al₂O₃, r²SCAN bound the guest too weakly, by 57% of the measured size.", "clean_interface": {"method": "r²SCAN", "surface_cells_of_wire_and_partner": [4, 13], "angle_between_their_shortest_lattice_vectors_deg": 13.9, "wire_strain_percent": 0, "partner_principal_strains_percent": [4.1, 4.1], "wire_thickness_A": 14.0, "partner_thickness_A": 10.4, "wire_atoms_in_a_full_layer": 16, "wire_atoms_added_at_the_interface": 0, "wires_outer_layers": [{"atoms": 16, "spacing_from_the_partners_first_layer_A": 2.46}], "pairs_across_the_interface": {"Al-C": {"shortest_A": 3.12}, "Al-Si": {"shortest_A": 2.53, "within_2.78_A": {"pairs_per_nm2": 7.8, "mean_A": 2.61}}, "Sc-C": {"shortest_A": 3.06}, "Sc-Si": {"shortest_A": 2.69, "within_3.37_A": {"pairs_per_nm2": 6.1, "mean_A": 2.88}}}, "work_of_separation_J_m2": 2.43, "work_of_parting_one_layer_within_the_wire_J_m2": 2.27, "found_by": "learned potentials' searches over translations and the number of the wire's formula units, with the lowest forms relaxed in r²SCAN. The orientation and termination were chosen, and the interface was kept sharp."}, "in_the_perfect_crystal": [{"form": "in place of Sc", "r²SCAN": {"site_without_the_guest": {"neighbours": "12 Al at a mean 2.89 Å", "Voronoi_volume_A3": 17.1}, "guest_to_neighbours_A": {"Al": [2.84, 2.84, 2.84, 2.84, 2.84, 2.84, 2.84, 2.84, 2.84, 2.84, 2.84, 2.85]}, "guest_Voronoi_volume_A3": 16.2, "largest_move_of_the_host_A": 0.05, "guest_Bader_charge_e": 0.2}}], "at_the_interface": [{"form": "in place of Sc, 1.5 Å from the plane (the tightest site)", "such_places_per_nm2": 0.86, "r²SCAN": {"site_without_the_guest": {"neighbours": "1 Si at a mean 2.69 Å and 9 Al at a mean 2.83 Å", "Voronoi_volume_A3": 17.0}, "guest_to_neighbours_A": {"Si": [2.5], "Al": [2.78, 2.78, 2.78, 2.85, 2.85, 2.85, 2.89, 2.89, 2.89]}, "guest_Voronoi_volume_A3": 16.8, "largest_move_of_the_host_A": 0.14, "guest_Bader_charge_e": 0.78, "segregation_energy_eV": -1.34}}, {"form": "in place of Sc, 1.2 Å from the plane (the roomiest site)", "such_places_per_nm2": 2.59, "r²SCAN": {"site_without_the_guest": {"neighbours": "9 Al at a mean 2.91 Å, 3 Si at a mean 3.14 Å and 1 C at a mean 3.06 Å", "Voronoi_volume_A3": 17.9}, "guest_to_neighbours_A": {"Al": [2.74, 2.74, 2.8, 2.82, 2.82, 2.86, 2.87, 2.89, 3.0], "Si": [2.92, 3.01], "C": [3.25, 3.86, 3.96]}, "guest_Voronoi_volume_A3": 17.2, "largest_move_of_the_host_A": 0.2, "guest_Bader_charge_e": 0.27, "segregation_energy_eV": -0.42}}, {"form": "in place of Sc, 3.6 Å from the plane", "such_places_per_nm2": 2.59, "r²SCAN": {"site_without_the_guest": {"neighbours": "12 Al at a mean 2.90 Å", "Voronoi_volume_A3": 17.3}, "guest_to_neighbours_A": {"Al": [2.78, 2.79, 2.82, 2.83, 2.86, 2.87, 2.87, 2.88, 2.88, 2.89, 2.89, 2.9]}, "guest_Voronoi_volume_A3": 16.4, "largest_move_of_the_host_A": 0.12, "guest_Bader_charge_e": 0.19, "segregation_energy_eV": -0.13}}, {"form": "in place of Sc, 3.6 Å from the plane", "such_places_per_nm2": 0.86, "r²SCAN": {"site_without_the_guest": {"neighbours": "12 Al at a mean 2.90 Å", "Voronoi_volume_A3": 17.2}, "guest_to_neighbours_A": {"Al": [2.81, 2.81, 2.81, 2.85, 2.85, 2.86, 2.86, 2.86, 2.86, 2.87, 2.87, 2.88]}, "guest_Voronoi_volume_A3": 16.3, "largest_move_of_the_host_A": 0.07, "guest_Bader_charge_e": 0.18, "segregation_energy_eV": -0.05}}], "lowest_form": {"segregation_energy_eV": {"r²SCAN": -1.34, "PBEsol": -1.21, "RPBE": -1.08}, "agreement": "The methods agree on the sign. In r²SCAN, PBEsol and RPBE the interface binds the guest. They span 0.26 eV, or 19% of the largest."}, "cohesion": {"method": "The cell is parted between its two materials by 13 Å of vacuum, with a dipole correction, and relaxed. The change in the work of separation is the guest's energy on the faces less that in its lowest form at the interface (Rice and Wang's measure), so a positive one strengthens it and a negative one embrittles it. This is ideal brittle parting, with no plasticity, and it matters only as far as the guest gathers there. r²SCAN relaxed 2 of the potential's forms on the faces. The two materials stay joined at the cell's second interface.", "lab_check": "This sort missed its lab check, of the sign of a guest's effect on adhesion. With the guest in the lowest form that counted on either face, r²SCAN (in some cases r²SCAN+rVV10) had the right sign in 12 of 13 cases where it lowers a measured adhesion, and in 6 of 11 where it raises one (3 of 11 before we found values on oxides' faces unsound, and stopped counting them). With the guest kept on the wire's face those were 9 of 13 and 9 of 11. Most of the measurements are loose, and a bare face can be far more reactive than a real one.", "doubts": ["Some of these results are doubtful; see the notes after them."], "with_the_guest_on_the_face_of_the_wire": {"form": "in place of Sc, in the outermost plane of the face of Al3Sc", "r²SCAN": {"site_without_the_guest": {"neighbours": "9 Al at a mean 2.88 Å"}, "guest_to_neighbours_A": {"Al": [2.85, 2.86, 2.86, 2.86, 2.86, 2.86, 2.94, 2.94, 2.94]}, "largest_move_of_the_host_A": 0.11, "guest_Bader_charge_e": 0.11, "change_in_work_function_eV": -0.03, "segregation_energy_eV": -0.96}, "change_in_work_of_separation_eV_per_guest": {"r²SCAN": 0.38, "PBEsol": 0.3, "RPBE": 0.36}, "at_this_coverage": {"r²SCAN": {"J_m2": 0.05, "percent_of_the_clean_work": 2.2}}, "agreement": "The methods agree on the sign. In r²SCAN, PBEsol and RPBE it raises the work of this parting, which isn't the easiest. They span 0.08 eV, or 21% of the largest."}, "with_the_guest_on_the_face_of_the_other_material": {"form": "1.6 Å beyond the outermost plane of the face of SiC, with one Sc site left empty on the other face", "r²SCAN": {"site_without_the_guest": {"neighbours": "9 Al at a mean 2.88 Å"}, "guest_to_neighbours_A": {"C": [2.34], "Si": [2.45, 2.45, 2.46]}, "largest_move_of_the_host_A": 0.16, "guest_Bader_charge_e": 1.34, "change_in_work_function_eV": -0.31, "segregation_energy_eV": -1.36}, "change_in_work_of_separation_eV_per_guest": {"r²SCAN": -0.02, "PBEsol": -0.35, "RPBE": -0.24}, "at_this_coverage": {"r²SCAN": {"J_m2": 0.0, "percent_of_the_clean_work": -0.1}}, "agreement": "In PBEsol and RPBE it lowers the work of separation of the interface. In r²SCAN the value is within 0.05 eV of zero. They span 0.33 eV, or 94% of the largest."}, "notes_on_the_results": {"doubts": ["In r²SCAN, PBEsol and RPBE, on the faces, the cell without the guest is magnetic, and the guest can change its moments.", "The clean Al3Sc parts more easily within itself, so this isn't where the joint would break, and its own atoms may also gain by staying on the other face."]}}, "structure": {"about": "The lowest form at the interface, relaxed in r²SCAN, in Å, from the guest outwards. The interface is normal to z.", "cell": [[11.558, 0.0, 0.0], [-5.779, 10.01, 0.0], [-5.779, 3.337, 24.418]], "atoms": "Al 0.00 0.00 0.00; Si 0.00 0.00 2.50; Al 1.26 2.48 -0.05; Al -2.78 -0.14 -0.04; Al 1.51 -2.33 -0.04; Al -1.39 -0.86 -2.33; Al -0.05 1.63 -2.33; Al 1.44 -0.77 -2.34; Al -1.31 -2.57 0.00; Al 2.89 0.15 0.00; Al -1.58 2.43 0.00; C -1.77 0.53 3.10; C 0.43 -1.80 3.10; C 1.35 1.27 3.10; Si -0.92 -3.04 2.45; Si -2.17 2.32 2.45; Si 3.10 0.72 2.45; Si -3.11 -0.73 2.44; Si 0.93 3.06 2.44; Si 2.19 -2.33 2.44; Sc 0.06 -3.37 -2.42; Sc -2.94 1.64 -2.42; Sc 2.89 1.73 -2.42; C -2.68 -2.52 3.09; C -0.84 3.58 3.09; C 3.53 -1.07 3.09; Al -4.30 -0.86 -2.34; Al 1.40 4.16 -2.34; Al 2.90 -3.29 -2.34; Al -4.26 -2.60 -0.02; Al 4.38 -2.39 -0.02; Al -0.12 4.99 -0.02; Al -2.86 -3.38 -2.33; Al -1.49 4.17 -2.33; Al 4.36 -0.79 -2.33; Al 1.44 0.84 -4.75; Al 0.01 -1.67 -4.75; Al -1.45 0.83 -4.75; Al -4.38 2.51 -0.02; Si -1.77 0.51 4.99; Si 0.45 -1.80 4.98; Si 1.34 1.28 4.98; Sc 2.83 -4.89 0.05; Sc 2.82 4.90 0.05; Sc -5.66 -0.01 0.05; C -3.99 2.82 3.06; C -4.92 -0.26 3.00; Sc -2.88 -1.68 -4.72; C 2.69 -4.14 3.00; C 2.24 4.40 3.00; Sc -0.02 3.34 -4.72; Sc 2.90 -1.65 -4.72; C -1.32 -1.28 5.59; C -0.44 1.79 5.59; C 1.78 -0.51 5.59; Si 5.26 -1.59 2.43; Si -5.33 1.57 2.43; Si -2.67 -2.54 4.97; Si -0.86 3.58 4.97; Si 3.54 -1.04 4.97; Al -4.32 4.18 -2.35; Al -5.78 1.66 -2.35; Al -4.33 0.82 -4.75; Al 2.88 3.35 -4.75; Al 1.46 -4.16 -4.75; Al -1.44 -4.17 -4.76; Al -2.89 3.34 -4.76; Al 4.34 0.84 -4.76; C -3.57 1.02 5.56; C 0.91 -3.60 5.56; C 2.67 2.58 5.56; Si -4.47 4.61 2.43; Si 4.53 -4.66 2.43; Si -4.00 2.82 4.96; Si -4.91 -0.26 4.94; Si 2.68 -4.13 4.94; Si 2.24 4.39 4.94; Sc 5.78 -3.34 -2.39; Sc 0.00 0.00 -7.12; C 5.78 -3.34 3.07; C -2.66 4.09 5.56; C -4.45 -2.04 5.56; C 0.46 4.88 5.56; C 4.00 -2.84 5.56; Al -5.77 4.96 -0.02; Al -7.19 2.54 -0.02; Al 4.33 -4.16 -4.75; Al -2.88 0.01 -7.11; Al 1.45 2.49 -7.11; Al 1.44 -2.50 -7.11; Al 5.79 -1.67 -4.75; Al -1.46 -2.50 -7.12; Al 2.90 -0.02 -7.12; Al -1.43 2.52 -7.12; Si -1.32 -1.28 7.48; Si -0.44 1.79 7.48; Si 1.78 -0.51 7.48; C -7.11 2.05 3.06; C 0.00 0.00 8.10; Sc -5.78 3.34 -4.70; Si 5.78 -3.34 4.96; Si -3.56 1.01 7.47; Si 0.91 -3.59 7.47; Si 2.66 2.58 7.47; C -6.23 5.14 3.06; C -3.09 -0.78 8.06; C 0.87 3.07 8.06; C 2.23 -2.29 8.06; Al -7.23 4.18 -2.35; C -2.23 2.29 8.07; C -0.86 -3.08 8.07; C 3.11 0.79 8.07; C -5.78 3.34 5.57; Al -0.01 -5.01 -7.11; Al -4.33 2.52 -7.11; C -6.68 0.26 5.56; Al 4.35 2.49 -7.11; Al 4.34 -2.50 -7.12; Si 7.56 -3.76 2.43; Si -7.53 3.84 2.43; Si -7.12 2.06 4.96; Si -4.44 -2.06 7.45; Si 0.45 4.88 7.46; Si 4.01 -2.82 7.46; Si -2.67 4.11 7.47; Sc 2.89 -4.99 -7.15; Sc 5.80 -0.01 -7.15; Si -6.21 5.14 4.96; Al 7.22 -4.18 -4.75; Al 0.03 1.71 -9.45; Al -1.49 -0.83 -9.45; Al 1.47 -0.88 -9.45; C -3.99 -3.86 8.04; C -1.34 5.39 8.04; C 5.34 -1.53 8.04; C -5.33 1.54 8.09; Si 0.00 0.00 10.00; Si -6.66 0.26 7.47; Si -5.78 3.34 7.47; Sc -2.84 1.75 -9.52; Sc 2.94 1.59 -9.51; Sc -0.09 -3.34 -9.52; C -4.45 4.62 8.09; Al 5.78 -5.01 -7.12; Al 7.23 -2.50 -7.12; Si -3.10 -0.80 9.96; Si 0.86 3.09 9.96; Si 2.25 -2.29 9.96; Si -2.21 2.35 9.97; Si -0.92 -3.09 9.97; Si 3.15 0.75 9.97; Al 2.86 -3.32 -9.52; Al 4.36 -0.88 -9.52; C -1.77 0.47 10.65; C 0.48 -1.77 10.65; C 1.30 1.30 10.65; C -2.67 -2.61 10.54; C -0.92 3.62 10.54; C 3.60 -1.01 10.54; Al 1.42 -5.79 -9.46; Al 5.83 1.67 -9.46; C -7.99 5.66 5.56; Si -5.30 1.53 10.00; Si -1.33 5.43 9.95; C -4.83 -0.28 10.54; Sc 5.78 -3.34 -9.49; C -7.55 3.85 8.09; C -3.98 2.87 10.65; Si -6.18 -1.56 9.95; Al -1.26 0.94 -11.76; Al -0.18 -1.56 -11.76; Al 1.45 0.63 -11.76; Si -4.44 4.66 10.00; Al 4.37 -5.80 -9.52; Al 7.25 -0.81 -9.52; Sc 8.66 -5.01 -7.15; Sc -2.88 -1.58 -11.86; Sc 0.08 3.29 -11.86; Sc 2.82 -1.71 -11.86; Si -8.00 5.64 7.47; C 5.78 -3.34 10.47; C -3.12 5.97 10.54; Al -4.11 1.01 -11.88; Al 1.19 -4.06 -11.88; Al 2.93 3.06 -11.88; Al 4.60 0.68 -11.85; C -7.08 2.01 10.65; Si -7.58 3.83 10.00; Al 4.30 -4.02 -11.87; Al 8.62 -3.32 -9.52; Al 7.23 -5.87 -9.52; C -6.27 5.13 10.65; Al 5.94 -1.71 -11.87; Sc -5.78 3.34 -11.75; Al 2.89 -6.37 -11.85; Al 7.11 -4.28 -11.87; C -9.38 4.32 10.54; Al 10.09 -5.88 -9.46; Si -9.81 6.14 9.95; Al 9.86 -4.32 -11.85"}, "run_times": ["relaxations with the learned potential PET-MAD, which propose the guest's sites, 3 runs (108 to 200 atoms): 78 to 258 s each on 16 vCPUs (AMD EPYC, Intel Xeon).", "r²SCAN relaxation, 9 runs (108 to 200 atoms): 45 to 738 s each on 8 vCPUs (AMD EPYC, Intel Xeon).", "r²SCAN single point, with a search for lower electronic states, in the DFT code, 2 runs (108 atoms): 245 to 313 s each on 8 vCPUs (AMD EPYC, Intel Xeon).", "PBEsol stresses of the perfect crystal, for its lattice, in the DFT code (4 atoms): 5 s on 16 vCPUs (AMD EPYC).", "PBEsol single point, with a search for lower electronic states, in the DFT code, 2 runs (108 atoms): 76 to 123 s each on 8 vCPUs (AMD EPYC).", "RPBE stresses of the perfect crystal, for its lattice, in the DFT code (4 atoms): 5 s on 16 vCPUs (AMD EPYC).", "RPBE single point, with a search for lower electronic states, in the DFT code, 2 runs (108 atoms): 108 to 155 s each on 8 vCPUs (AMD EPYC).", "r²SCAN single point, with a search for lower electronic states, in the DFT code, 7 runs (200 atoms): 24 to 62 s each on one H200.", "r²SCAN single point, with a search for lower electronic states, in the DFT code, 4 runs (200 atoms): 510 to 696 s each on 16 vCPUs (AMD EPYC, Intel Xeon).", "PBEsol single point, with a search for lower electronic states, in the DFT code (200 atoms): 212 s on 16 vCPUs (AMD EPYC).", "PBEsol single point, with a search for lower electronic states, in the DFT code, 4 runs (200 atoms): 20 to 42 s each on one H200.", "RPBE single point, with a search for lower electronic states, in the DFT code (200 atoms): 218 s on 16 vCPUs (AMD EPYC).", "RPBE single point, with a search for lower electronic states, in the DFT code, 4 runs (200 atoms): 20 to 44 s each on one H200.", "r²SCAN relaxation, in which at least one calculation stopped for want of memory, 6 runs: 346 to 973 s each on 8 vCPUs (AMD EPYC, Intel Xeon).", "r²SCAN relaxation, 5 runs (200 atoms): 13 to 18 s each on one H200.", "r²SCAN relaxation (200 atoms): 340 s on 16 vCPUs (AMD EPYC)."]}